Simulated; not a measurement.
{"formula": "ZrAlSb2", "space_group": "Amm2", "property": "Mössbauer parameters", "of": {"nucleus": "121Sb"}, "method": {"name": "r²SCAN", "program": "dft", "known_error": "In our tests its isomer shifts missed 16 measured ones by 0.5 mm/s on average, and its quadrupole couplings missed 83 measured ones of various elements, three of them Sb's, by 10% in the median."}, "notes": ["The parameters are for atoms at rest. Velocities are for the γ ray of 37.13 keV. The coupling is eQVzz, for the ground level's tabulated quadrupole moment Q of −543 mb (Stone, IAEA, INDC(NDS)-0833, 2021). A site's number counts its element's sites in the structure's order.", "The isomer shift is against InSb, from the density at the nucleus by a straight line that is fitted to the measured shifts of 16 sites. In our tests that line put InSb itself at +0.47 mm/s, and not at zero. How well it ranks similar crystals hasn't been tested.", "Spin–orbit coupling is left out, which can move the gradients at and beside Sb. In our tests it moved some heavy elements' by next to nothing, and Bi's in Bi₂Se₃ by over half."], "values": {"sites": {"Sb1": {"isomer_shift_mm_per_s": -0.04, "quadrupole_coupling_mm_per_s": 5.65, "Vzz_1e21_V_per_m2": -12.9, "asymmetry": 0.29, "Vzz_axis": "along c"}, "Sb2": {"isomer_shift_mm_per_s": 0.63, "quadrupole_coupling_mm_per_s": 2.86, "Vzz_1e21_V_per_m2": -6.53, "asymmetry": 0.38, "Vzz_axis": "along a"}}, "mean_isomer_shift_mm_per_s": 0.29}, "structure": {"cell": {"a": 4.135, "b": 3.952, "c": 11.255}, "sites": [["Zr", "2a", 0, 0, 0], ["Al", "2b", 0.5, 0, 0.1854], ["Sb", "2a", 0, 0, 0.7088], ["Sb", "2b", 0.5, 0, 0.4231]], "relaxed_in": "r²SCAN", "starting_structure": "a calculated one from the Alexandria database"}, "ground_state": {"method": "r²SCAN", "program": "dft", "energy_above_hull_meV_per_atom": 62, "magnetic_order": "none"}, "notes_on_the_results": {"notes": ["By Löwdin's projections, Sb1's valence shell holds 1.54 s and 3.43 p electrons, of which the p orbital along the axis of Vzz holds 1.29 electrons, and the two across it 1.07 each on average; Sb2's valence shell holds 1.54 s and 3.56 p electrons, of which the p orbital along the axis of Vzz holds 1.26 electrons, and the two across it 1.15 each on average. These counts move charge from anions to cations, so they compare only between sites with like neighbours, and to about 0.03 electron. In our tests such counts followed large changes of a gradient, but not always those of about 10%. In a few test crystals an s electron was worth about −19 mm/s of shift, and a p electron +1."]}, "run_times": {"this_property": ["r²SCAN single point with electric field gradients, 2 runs (4 atoms): 14 s (4,200 k-points) and 32 s (11,172 k-points) on 16 vCPUs (AMD EPYC).", "r²SCAN single point (4 atoms, 2,304 k-points): 36 s on 4 vCPUs (AMD EPYC).", "Together these used 15 vCPU-minutes."]}}